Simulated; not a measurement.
{"series": "A molecule breaks one of a surface atom's bonds (the etchant: HF; the proton's relay: NH₃; the surface: Si(110), with one H on each top Si atom; the site: 1; the atom's end groups at first: F; the kind of bond: one to the solid; the earlier steps' gas: HF)", "what_changes": "the number of earlier steps on that atom, and where an atom has unlike bonds the one that breaks", "about": "These values are gathered from the members' own records, and the series may have further members that aren't given here. A pair of members is compared in the methods that have both. The methods disagree on it if two put it in opposite orders, each by more than any stated margin, and it's otherwise too close to tell if one is within that margin. Signs are counted likewise. A percentage is null where the mean size is within the margin. Agreement between methods doesn't show that they're right.", "quantities": [{"quantity": "the barrier from the lowest earlier minimum on the surface to the saddle, in eV", "methods_and_checks": ["Plane-wave PAW DFT on slabs in VASP 6.6.1, with no zero-point terms. A learned potential proposed the structures, r²SCAN+rVV10 converged them, and any other method is a single point on those. Where 17 saddles from the same search were set against experiments, mostly for small molecules on silicon and metals, r²SCAN+rVV10's energy from the gas was off by 0.38 eV on average (70% of their mean size), and too low in 16. Against seven measured activation energies of eliminations from silanes, halodisilanes and germanes in the gas, r²SCAN+rVV10 with zero-point terms was off by 0.18 eV on average (8%), and missed our mark on the changes between like reactions (0.28 eV off, or about 100% of their mean size). On those molecules ωB97M-V (7%) and CCSD(T) (5%) met our marks. The highest step of one atom's removal didn't predict the measured activation energies of eight whole etches of Si and SiO₂, and missed our mark. Three of those, all by halogens or their atoms, had a stage for which no path to a stable product was found, and the other five were off by 0.8 eV on average (about 80%). These checks, and any counts of repeated searches, are from calculations in our DFT code, another code. The quickest 26 of 28 steps that were searched afresh in both codes had the same sort of outcome, though in one a search found only a part of the path. Their r²SCAN+rVV10 barriers and other energies differed by a mean 0.018 eV (under 2%), and by at most 0.05 eV but for two reaction energies (0.13 and 0.28 eV), whose searches probably found different products. The other 2 weren't compared. RPBE has no dispersion term, so can put a state that dispersion binds, as it does a large adsorbed molecule, far too high. The methods' agreement is therefore also counted without it. A value “on a cluster” is a hybrid's on the slab, corrected to the named method on a cluster that is cut from it, and so isn't independent of that hybrid's."], "members": [{"member": "0, (*Si)(*SiH)₂SiF, bond to *Si (a back bond)", "note": "Its own record lists a doubt. Its saddle is very loose, or another motion's.", "r²SCAN+rVV10": 1.13, "CCSD(T) on a cluster": 1.26, "HSE06-D3(BJ)": 1.25, "rev-vdW-DF2": 1.16, "RPBE": 1.6, "ωB97M-V on a cluster": 1.19}, {"member": "0, (*Si)(*SiH)₂SiF, bond to *SiH (a chain bond)", "r²SCAN+rVV10": 1.31, "CCSD(T) on a cluster": 1.6, "HSE06-D3(BJ)": 1.5, "rev-vdW-DF2": 1.35, "RPBE": 1.81, "ωB97M-V on a cluster": 1.49}, {"member": "1, (*Si)(*SiH)SiF₂, bond to *Si (a back bond)", "note": "Earlier steps pressed their atoms into a tight place, and the value includes the relief of any strain there.", "r²SCAN+rVV10": 0.25, "HSE06-D3(BJ)": 0.2, "rev-vdW-DF2": 0.2, "RPBE": 0.24, "ωB97M-V on a cluster": 0.22}, {"member": "1, (*Si)(*SiH)SiF₂, bond to *SiH (a chain bond)", "note": "Earlier steps pressed their atoms into a tight place, and the value includes the relief of any strain there.", "r²SCAN+rVV10": 0.82, "CCSD(T) on a cluster": 0.96, "HSE06-D3(BJ)": 0.94, "rev-vdW-DF2": 0.87, "RPBE": 1.33, "ωB97M-V on a cluster": 0.9}, {"member": "2, (*Si)SiF₃, bond to *Si (a back bond)", "note": "Earlier steps left its group in a pit, and the value includes the relief of any strain there.", "r²SCAN+rVV10": 0.47, "CCSD(T) on a cluster": 0.61, "HSE06-D3(BJ)": 0.59, "rev-vdW-DF2": 0.51, "RPBE": 0.75, "ωB97M-V on a cluster": 0.51}], "agreement": {"margin": 0.03, "all methods but CCSD(T) on a cluster and RPBE and ωB97M-V on a cluster": {"on_each_member's_sign": {"agree": 5, "disagree": 0}, "on_each_pair's_order": {"agree": 10, "disagree": 0}}, "all methods": {"on_each_member's_sign": {"agree": 5, "disagree": 0}, "on_each_pair's_order": {"agree": 10, "disagree": 0}}, "HSE06-D3(BJ) against r²SCAN+rVV10": {"on_each_member's_sign": {"agree": 5, "disagree": 0}, "on_each_pair's_order": {"agree": 10, "disagree": 0}, "mean_difference": 0.1, "mean_absolute_difference_as_percent_of_the_mean_size": 15.1, "mean_absolute_difference_in_changes_between_members_as_percent_of_their_mean_size": 17.3}, "rev-vdW-DF2 against r²SCAN+rVV10": {"on_each_member's_sign": {"agree": 5, "disagree": 0}, "on_each_pair's_order": {"agree": 10, "disagree": 0}, "mean_difference": 0.022, "mean_absolute_difference_as_percent_of_the_mean_size": 5.3, "mean_absolute_difference_in_changes_between_members_as_percent_of_their_mean_size": 7.6}, "RPBE against r²SCAN+rVV10": {"on_each_member's_sign": {"agree": 5, "disagree": 0}, "on_each_pair's_order": {"agree": 10, "disagree": 0}, "mean_difference": 0.35, "mean_absolute_difference_as_percent_of_the_mean_size": 44.5, "mean_absolute_difference_in_changes_between_members_as_percent_of_their_mean_size": 45.3}, "ωB97M-V on a cluster against r²SCAN+rVV10": {"on_each_member's_sign": {"agree": 5, "disagree": 0}, "on_each_pair's_order": {"agree": 10, "disagree": 0}, "mean_difference": 0.066, "mean_absolute_difference_as_percent_of_the_mean_size": 9.8, "mean_absolute_difference_in_changes_between_members_as_percent_of_their_mean_size": 16.5}, "CCSD(T) on a cluster against r²SCAN+rVV10": {"on_each_member's_sign": {"agree": 4, "disagree": 0}, "on_each_pair's_order": {"agree": 6, "disagree": 0}, "mean_difference": 0.175, "mean_absolute_difference_as_percent_of_the_mean_size": 18.8, "mean_absolute_difference_in_changes_between_members_as_percent_of_their_mean_size": 17.0}}}, {"quantity": "the largest rise on the whole way from the reactants to the products, any desorption included, in eV", "methods_and_checks": ["Plane-wave PAW DFT on slabs in VASP 6.6.1, with no zero-point terms. A learned potential proposed the structures, r²SCAN+rVV10 converged them, and any other method is a single point on those. Where 17 saddles from the same search were set against experiments, mostly for small molecules on silicon and metals, r²SCAN+rVV10's energy from the gas was off by 0.38 eV on average (70% of their mean size), and too low in 16. Against seven measured activation energies of eliminations from silanes, halodisilanes and germanes in the gas, r²SCAN+rVV10 with zero-point terms was off by 0.18 eV on average (8%), and missed our mark on the changes between like reactions (0.28 eV off, or about 100% of their mean size). On those molecules ωB97M-V (7%) and CCSD(T) (5%) met our marks. The highest step of one atom's removal didn't predict the measured activation energies of eight whole etches of Si and SiO₂, and missed our mark. Three of those, all by halogens or their atoms, had a stage for which no path to a stable product was found, and the other five were off by 0.8 eV on average (about 80%). These checks, and any counts of repeated searches, are from calculations in our DFT code, another code. The quickest 26 of 28 steps that were searched afresh in both codes had the same sort of outcome, though in one a search found only a part of the path. Their r²SCAN+rVV10 barriers and other energies differed by a mean 0.018 eV (under 2%), and by at most 0.05 eV but for two reaction energies (0.13 and 0.28 eV), whose searches probably found different products. The other 2 weren't compared. RPBE has no dispersion term, so can put a state that dispersion binds, as it does a large adsorbed molecule, far too high. The methods' agreement is therefore also counted without it. A value “on a cluster” is a hybrid's on the slab, corrected to the named method on a cluster that is cut from it, and so isn't independent of that hybrid's."], "members": [{"member": "0, (*Si)(*SiH)₂SiF, bond to *Si (a back bond)", "note": "Its own record lists a doubt. Its saddle is very loose, or another motion's.", "r²SCAN+rVV10": 1.13, "CCSD(T) on a cluster": 1.26, "HSE06-D3(BJ)": 1.25, "rev-vdW-DF2": 1.16, "RPBE": 1.6, "ωB97M-V on a cluster": 1.19}, {"member": "0, (*Si)(*SiH)₂SiF, bond to *SiH (a chain bond)", "r²SCAN+rVV10": 1.31, "CCSD(T) on a cluster": 1.6, "HSE06-D3(BJ)": 1.5, "rev-vdW-DF2": 1.35, "RPBE": 1.81, "ωB97M-V on a cluster": 1.49}, {"member": "1, (*Si)(*SiH)SiF₂, bond to *Si (a back bond)", "note": "Earlier steps pressed their atoms into a tight place, and the value includes the relief of any strain there. It includes the relay's own desorption.", "r²SCAN+rVV10": 0.3, "HSE06-D3(BJ)": 0.27, "rev-vdW-DF2": 0.25, "RPBE": 0.28, "ωB97M-V on a cluster": 0.24}, {"member": "1, (*Si)(*SiH)SiF₂, bond to *SiH (a chain bond)", "note": "Earlier steps pressed their atoms into a tight place, and the value includes the relief of any strain there.", "r²SCAN+rVV10": 0.82, "CCSD(T) on a cluster": 0.96, "HSE06-D3(BJ)": 0.94, "rev-vdW-DF2": 0.87, "RPBE": 1.33, "ωB97M-V on a cluster": 0.9}, {"member": "2, (*Si)SiF₃, bond to *Si (a back bond)", "note": "Earlier steps left its group in a pit, and the value includes the relief of any strain there.", "r²SCAN+rVV10": 0.47, "CCSD(T) on a cluster": 0.61, "HSE06-D3(BJ)": 0.59, "rev-vdW-DF2": 0.51, "RPBE": 0.75, "ωB97M-V on a cluster": 0.51}], "agreement": {"margin": 0.03, "all methods but CCSD(T) on a cluster and RPBE and ωB97M-V on a cluster": {"on_each_member's_sign": {"agree": 5, "disagree": 0}, "on_each_pair's_order": {"agree": 10, "disagree": 0}}, "all methods": {"on_each_member's_sign": {"agree": 5, "disagree": 0}, "on_each_pair's_order": {"agree": 10, "disagree": 0}}, "HSE06-D3(BJ) against r²SCAN+rVV10": {"on_each_member's_sign": {"agree": 5, "disagree": 0}, "on_each_pair's_order": {"agree": 10, "disagree": 0}, "mean_difference": 0.104, "mean_absolute_difference_as_percent_of_the_mean_size": 14.4, "mean_absolute_difference_in_changes_between_members_as_percent_of_their_mean_size": 16.4}, "rev-vdW-DF2 against r²SCAN+rVV10": {"on_each_member's_sign": {"agree": 5, "disagree": 0}, "on_each_pair's_order": {"agree": 10, "disagree": 0}, "mean_difference": 0.022, "mean_absolute_difference_as_percent_of_the_mean_size": 5.2, "mean_absolute_difference_in_changes_between_members_as_percent_of_their_mean_size": 7.8}, "RPBE against r²SCAN+rVV10": {"on_each_member's_sign": {"agree": 5, "disagree": 0}, "on_each_pair's_order": {"agree": 10, "disagree": 0}, "mean_difference": 0.348, "mean_absolute_difference_as_percent_of_the_mean_size": 44.2, "mean_absolute_difference_in_changes_between_members_as_percent_of_their_mean_size": 47.8}, "ωB97M-V on a cluster against r²SCAN+rVV10": {"on_each_member's_sign": {"agree": 5, "disagree": 0}, "on_each_pair's_order": {"agree": 10, "disagree": 0}, "mean_difference": 0.06, "mean_absolute_difference_as_percent_of_the_mean_size": 10.4, "mean_absolute_difference_in_changes_between_members_as_percent_of_their_mean_size": 19.4}, "CCSD(T) on a cluster against r²SCAN+rVV10": {"on_each_member's_sign": {"agree": 4, "disagree": 0}, "on_each_pair's_order": {"agree": 6, "disagree": 0}, "mean_difference": 0.175, "mean_absolute_difference_as_percent_of_the_mean_size": 18.8, "mean_absolute_difference_in_changes_between_members_as_percent_of_their_mean_size": 17.0}}}, {"quantity": "the saddle's energy from the gas, in eV", "methods_and_checks": ["Plane-wave PAW DFT on slabs in VASP 6.6.1, with no zero-point terms. A learned potential proposed the structures, r²SCAN+rVV10 converged them, and any other method is a single point on those. Where 17 saddles from the same search were set against experiments, mostly for small molecules on silicon and metals, r²SCAN+rVV10's energy from the gas was off by 0.38 eV on average (70% of their mean size), and too low in 16. Against seven measured activation energies of eliminations from silanes, halodisilanes and germanes in the gas, r²SCAN+rVV10 with zero-point terms was off by 0.18 eV on average (8%), and missed our mark on the changes between like reactions (0.28 eV off, or about 100% of their mean size). On those molecules ωB97M-V (7%) and CCSD(T) (5%) met our marks. The highest step of one atom's removal didn't predict the measured activation energies of eight whole etches of Si and SiO₂, and missed our mark. Three of those, all by halogens or their atoms, had a stage for which no path to a stable product was found, and the other five were off by 0.8 eV on average (about 80%). These checks, and any counts of repeated searches, are from calculations in our DFT code, another code. The quickest 26 of 28 steps that were searched afresh in both codes had the same sort of outcome, though in one a search found only a part of the path. Their r²SCAN+rVV10 barriers and other energies differed by a mean 0.018 eV (under 2%), and by at most 0.05 eV but for two reaction energies (0.13 and 0.28 eV), whose searches probably found different products. The other 2 weren't compared. RPBE has no dispersion term, so can put a state that dispersion binds, as it does a large adsorbed molecule, far too high. The methods' agreement is therefore also counted without it. A value “on a cluster” is a hybrid's on the slab, corrected to the named method on a cluster that is cut from it, and so isn't independent of that hybrid's."], "members": [{"member": "0, (*Si)(*SiH)₂SiF, bond to *Si (a back bond)", "note": "Its own record lists a doubt. Its saddle is very loose, or another motion's.", "r²SCAN+rVV10": 0.14, "CCSD(T) on a cluster": 0.44, "HSE06-D3(BJ)": 0.32, "rev-vdW-DF2": 0.21, "RPBE": 1.07, "ωB97M-V on a cluster": 0.33}, {"member": "0, (*Si)(*SiH)₂SiF, bond to *SiH (a chain bond)", "r²SCAN+rVV10": 0.32, "CCSD(T) on a cluster": 0.78, "HSE06-D3(BJ)": 0.56, "rev-vdW-DF2": 0.39, "RPBE": 1.29, "ωB97M-V on a cluster": 0.6}, {"member": "1, (*Si)(*SiH)SiF₂, bond to *Si (a back bond)", "note": "Earlier steps pressed their atoms into a tight place, and the value includes the relief of any strain there.", "r²SCAN+rVV10": -0.95, "HSE06-D3(BJ)": -0.74, "rev-vdW-DF2": -0.86, "RPBE": -0.24, "ωB97M-V on a cluster": -0.74}, {"member": "1, (*Si)(*SiH)SiF₂, bond to *SiH (a chain bond)", "note": "Earlier steps pressed their atoms into a tight place, and the value includes the relief of any strain there.", "r²SCAN+rVV10": -0.21, "CCSD(T) on a cluster": 0.15, "HSE06-D3(BJ)": 0.01, "rev-vdW-DF2": -0.09, "RPBE": 0.81, "ωB97M-V on a cluster": 0.03}, {"member": "2, (*Si)SiF₃, bond to *Si (a back bond)", "note": "Earlier steps left its group in a pit, and the value includes the relief of any strain there.", "r²SCAN+rVV10": -0.49, "CCSD(T) on a cluster": -0.17, "HSE06-D3(BJ)": -0.31, "rev-vdW-DF2": -0.41, "RPBE": 0.25, "ωB97M-V on a cluster": -0.32}], "agreement": {"margin": 0.03, "all methods but CCSD(T) on a cluster and RPBE and ωB97M-V on a cluster": {"on_each_member's_sign": {"agree": 4, "disagree": 0, "too_close_to_tell": 1}, "on_each_pair's_order": {"agree": 10, "disagree": 0}}, "all methods": {"on_each_member's_sign": {"agree": 3, "disagree": 2}, "on_each_pair's_order": {"agree": 10, "disagree": 0}}, "HSE06-D3(BJ) against r²SCAN+rVV10": {"on_each_member's_sign": {"agree": 4, "disagree": 0, "too_close_to_tell": 1}, "on_each_pair's_order": {"agree": 10, "disagree": 0}, "mean_difference": 0.206, "mean_absolute_difference_as_percent_of_the_mean_size": 48.8, "mean_absolute_difference_in_changes_between_members_as_percent_of_their_mean_size": 5.0}, "rev-vdW-DF2 against r²SCAN+rVV10": {"on_each_member's_sign": {"agree": 5, "disagree": 0}, "on_each_pair's_order": {"agree": 10, "disagree": 0}, "mean_difference": 0.086, "mean_absolute_difference_as_percent_of_the_mean_size": 20.4, "mean_absolute_difference_in_changes_between_members_as_percent_of_their_mean_size": 3.8}, "RPBE against r²SCAN+rVV10": {"on_each_member's_sign": {"agree": 3, "disagree": 2}, "on_each_pair's_order": {"agree": 10, "disagree": 0}, "mean_difference": 0.874, "mean_absolute_difference_as_percent_of_the_mean_size": 207.1, "mean_absolute_difference_in_changes_between_members_as_percent_of_their_mean_size": 26.8}, "ωB97M-V on a cluster against r²SCAN+rVV10": {"on_each_member's_sign": {"agree": 4, "disagree": 0, "too_close_to_tell": 1}, "on_each_pair's_order": {"agree": 10, "disagree": 0}, "mean_difference": 0.218, "mean_absolute_difference_as_percent_of_the_mean_size": 51.7, "mean_absolute_difference_in_changes_between_members_as_percent_of_their_mean_size": 8.5}, "CCSD(T) on a cluster against r²SCAN+rVV10": {"on_each_member's_sign": {"agree": 3, "disagree": 1}, "on_each_pair's_order": {"agree": 6, "disagree": 0}, "mean_difference": 0.36, "mean_absolute_difference_as_percent_of_the_mean_size": 124.1, "mean_absolute_difference_in_changes_between_members_as_percent_of_their_mean_size": 18.7}}}, {"quantity": "the adsorption energy, in eV", "methods_and_checks": ["Plane-wave PAW DFT on slabs in VASP 6.6.1, with no zero-point terms. A learned potential proposed the structures, r²SCAN+rVV10 converged them, and any other method is a single point on those. Where 17 saddles from the same search were set against experiments, mostly for small molecules on silicon and metals, r²SCAN+rVV10's energy from the gas was off by 0.38 eV on average (70% of their mean size), and too low in 16. Against seven measured activation energies of eliminations from silanes, halodisilanes and germanes in the gas, r²SCAN+rVV10 with zero-point terms was off by 0.18 eV on average (8%), and missed our mark on the changes between like reactions (0.28 eV off, or about 100% of their mean size). On those molecules ωB97M-V (7%) and CCSD(T) (5%) met our marks. The highest step of one atom's removal didn't predict the measured activation energies of eight whole etches of Si and SiO₂, and missed our mark. Three of those, all by halogens or their atoms, had a stage for which no path to a stable product was found, and the other five were off by 0.8 eV on average (about 80%). These checks, and any counts of repeated searches, are from calculations in our DFT code, another code. The quickest 26 of 28 steps that were searched afresh in both codes had the same sort of outcome, though in one a search found only a part of the path. Their r²SCAN+rVV10 barriers and other energies differed by a mean 0.018 eV (under 2%), and by at most 0.05 eV but for two reaction energies (0.13 and 0.28 eV), whose searches probably found different products. The other 2 weren't compared. RPBE has no dispersion term, so can put a state that dispersion binds, as it does a large adsorbed molecule, far too high. The methods' agreement is therefore also counted without it. A value “on a cluster” is a hybrid's on the slab, corrected to the named method on a cluster that is cut from it, and so isn't independent of that hybrid's."], "members": [{"member": "0, (*Si)(*SiH)₂SiF, bond to *Si (a back bond)", "note": "Its own record lists a doubt.", "r²SCAN+rVV10": -0.99, "CCSD(T) on a cluster": -0.81, "HSE06-D3(BJ)": -0.94, "rev-vdW-DF2": -0.96, "RPBE": -0.52, "ωB97M-V on a cluster": -0.86}, {"member": "0, (*Si)(*SiH)₂SiF, bond to *SiH (a chain bond)", "r²SCAN+rVV10": -0.99, "CCSD(T) on a cluster": -0.82, "HSE06-D3(BJ)": -0.94, "rev-vdW-DF2": -0.96, "RPBE": -0.52, "ωB97M-V on a cluster": -0.89}, {"member": "1, (*Si)(*SiH)SiF₂, bond to *Si (a back bond)", "note": "Earlier steps pressed their atoms into a tight place, and the value includes the relief of any strain there.", "r²SCAN+rVV10": -1.02, "HSE06-D3(BJ)": -0.9, "rev-vdW-DF2": -0.96, "RPBE": -0.48, "ωB97M-V on a cluster": -0.89}, {"member": "1, (*Si)(*SiH)SiF₂, bond to *SiH (a chain bond)", "note": "Earlier steps pressed their atoms into a tight place, and the value includes the relief of any strain there.", "r²SCAN+rVV10": -1.0, "CCSD(T) on a cluster": -0.81, "HSE06-D3(BJ)": -0.92, "rev-vdW-DF2": -0.96, "RPBE": -0.51, "ωB97M-V on a cluster": -0.88}, {"member": "2, (*Si)SiF₃, bond to *Si (a back bond)", "note": "Earlier steps left its group in a pit, and the value includes the relief of any strain there.", "r²SCAN+rVV10": -0.96, "CCSD(T) on a cluster": -0.78, "HSE06-D3(BJ)": -0.9, "rev-vdW-DF2": -0.92, "RPBE": -0.5, "ωB97M-V on a cluster": -0.83}], "agreement": {"margin": 0.03, "all methods but CCSD(T) on a cluster and RPBE and ωB97M-V on a cluster": {"on_each_member's_sign": {"agree": 5, "disagree": 0}, "on_each_pair's_order": {"agree": 0, "disagree": 0, "too_close_to_tell": 10}}, "all methods": {"on_each_member's_sign": {"agree": 5, "disagree": 0}, "on_each_pair's_order": {"agree": 0, "disagree": 0, "too_close_to_tell": 10}}, "HSE06-D3(BJ) against r²SCAN+rVV10": {"on_each_member's_sign": {"agree": 5, "disagree": 0}, "on_each_pair's_order": {"agree": 0, "disagree": 0, "too_close_to_tell": 10}, "mean_difference": 0.072, "mean_absolute_difference_as_percent_of_the_mean_size": 7.3, "mean_absolute_difference_in_changes_between_members_as_percent_of_their_mean_size": null}, "rev-vdW-DF2 against r²SCAN+rVV10": {"on_each_member's_sign": {"agree": 5, "disagree": 0}, "on_each_pair's_order": {"agree": 2, "disagree": 0, "too_close_to_tell": 8}, "mean_difference": 0.04, "mean_absolute_difference_as_percent_of_the_mean_size": 4.0, "mean_absolute_difference_in_changes_between_members_as_percent_of_their_mean_size": null}, "RPBE against r²SCAN+rVV10": {"on_each_member's_sign": {"agree": 5, "disagree": 0}, "on_each_pair's_order": {"agree": 0, "disagree": 0, "too_close_to_tell": 10}, "mean_difference": 0.486, "mean_absolute_difference_as_percent_of_the_mean_size": 49.0, "mean_absolute_difference_in_changes_between_members_as_percent_of_their_mean_size": null}, "ωB97M-V on a cluster against r²SCAN+rVV10": {"on_each_member's_sign": {"agree": 5, "disagree": 0}, "on_each_pair's_order": {"agree": 2, "disagree": 0, "too_close_to_tell": 8}, "mean_difference": 0.122, "mean_absolute_difference_as_percent_of_the_mean_size": 12.3, "mean_absolute_difference_in_changes_between_members_as_percent_of_their_mean_size": null}, "CCSD(T) on a cluster against r²SCAN+rVV10": {"on_each_member's_sign": {"agree": 4, "disagree": 0}, "on_each_pair's_order": {"agree": 0, "disagree": 0, "too_close_to_tell": 6}, "mean_difference": 0.18, "mean_absolute_difference_as_percent_of_the_mean_size": 18.3, "mean_absolute_difference_in_changes_between_members_as_percent_of_their_mean_size": null}}}, {"quantity": "the reaction energy, in eV", "methods_and_checks": ["Plane-wave PAW DFT on slabs in VASP 6.6.1, with no zero-point terms. A learned potential proposed the structures, r²SCAN+rVV10 converged them, and any other method is a single point on those. Where 17 saddles from the same search were set against experiments, mostly for small molecules on silicon and metals, r²SCAN+rVV10's energy from the gas was off by 0.38 eV on average (70% of their mean size), and too low in 16. Against seven measured activation energies of eliminations from silanes, halodisilanes and germanes in the gas, r²SCAN+rVV10 with zero-point terms was off by 0.18 eV on average (8%), and missed our mark on the changes between like reactions (0.28 eV off, or about 100% of their mean size). On those molecules ωB97M-V (7%) and CCSD(T) (5%) met our marks. The highest step of one atom's removal didn't predict the measured activation energies of eight whole etches of Si and SiO₂, and missed our mark. Three of those, all by halogens or their atoms, had a stage for which no path to a stable product was found, and the other five were off by 0.8 eV on average (about 80%). These checks, and any counts of repeated searches, are from calculations in our DFT code, another code. The quickest 26 of 28 steps that were searched afresh in both codes had the same sort of outcome, though in one a search found only a part of the path. Their r²SCAN+rVV10 barriers and other energies differed by a mean 0.018 eV (under 2%), and by at most 0.05 eV but for two reaction energies (0.13 and 0.28 eV), whose searches probably found different products. The other 2 weren't compared. RPBE has no dispersion term, so can put a state that dispersion binds, as it does a large adsorbed molecule, far too high. The methods' agreement is therefore also counted without it. A value “on a cluster” is a hybrid's on the slab, corrected to the named method on a cluster that is cut from it, and so isn't independent of that hybrid's."], "members": [{"member": "0, (*Si)(*SiH)₂SiF, bond to *Si (a back bond)", "note": "Its own record lists a doubt.", "r²SCAN+rVV10": -1.01, "CCSD(T) on a cluster": -0.94, "HSE06-D3(BJ)": -0.79, "rev-vdW-DF2": -0.89, "RPBE": -0.65, "ωB97M-V on a cluster": -1.02}, {"member": "0, (*Si)(*SiH)₂SiF, bond to *SiH (a chain bond)", "r²SCAN+rVV10": -0.42, "CCSD(T) on a cluster": -0.33, "HSE06-D3(BJ)": -0.24, "rev-vdW-DF2": -0.27, "RPBE": 0.26, "ωB97M-V on a cluster": -0.44}, {"member": "1, (*Si)(*SiH)SiF₂, bond to *Si (a back bond)", "note": "Earlier steps pressed their atoms into a tight place, and the value includes the relief of any strain there.", "r²SCAN+rVV10": -1.99, "HSE06-D3(BJ)": -1.75, "rev-vdW-DF2": -1.81, "RPBE": -1.86, "ωB97M-V on a cluster": -2.02}, {"member": "1, (*Si)(*SiH)SiF₂, bond to *SiH (a chain bond)", "note": "Earlier steps pressed their atoms into a tight place, and the value includes the relief of any strain there.", "r²SCAN+rVV10": -0.92, "CCSD(T) on a cluster": -0.95, "HSE06-D3(BJ)": -0.69, "rev-vdW-DF2": -0.72, "RPBE": -0.18, "ωB97M-V on a cluster": -0.99}, {"member": "2, (*Si)SiF₃, bond to *Si (a back bond)", "note": "Earlier steps left its group in a pit, and the value includes the relief of any strain there.", "r²SCAN+rVV10": -2.6, "CCSD(T) on a cluster": -2.66, "HSE06-D3(BJ)": -2.38, "rev-vdW-DF2": -2.44, "RPBE": -3.29, "ωB97M-V on a cluster": -2.59}], "agreement": {"margin": 0.03, "all methods but CCSD(T) on a cluster and RPBE and ωB97M-V on a cluster": {"on_each_member's_sign": {"agree": 5, "disagree": 0}, "on_each_pair's_order": {"agree": 10, "disagree": 0}}, "all methods": {"on_each_member's_sign": {"agree": 4, "disagree": 1}, "on_each_pair's_order": {"agree": 9, "disagree": 0, "too_close_to_tell": 1}}, "HSE06-D3(BJ) against r²SCAN+rVV10": {"on_each_member's_sign": {"agree": 5, "disagree": 0}, "on_each_pair's_order": {"agree": 10, "disagree": 0}, "mean_difference": 0.218, "mean_absolute_difference_as_percent_of_the_mean_size": 15.7, "mean_absolute_difference_in_changes_between_members_as_percent_of_their_mean_size": 2.4}, "rev-vdW-DF2 against r²SCAN+rVV10": {"on_each_member's_sign": {"agree": 5, "disagree": 0}, "on_each_pair's_order": {"agree": 10, "disagree": 0}, "mean_difference": 0.162, "mean_absolute_difference_as_percent_of_the_mean_size": 11.7, "mean_absolute_difference_in_changes_between_members_as_percent_of_their_mean_size": 3.5}, "RPBE against r²SCAN+rVV10": {"on_each_member's_sign": {"agree": 4, "disagree": 1}, "on_each_pair's_order": {"agree": 10, "disagree": 0}, "mean_difference": 0.244, "mean_absolute_difference_as_percent_of_the_mean_size": 37.5, "mean_absolute_difference_in_changes_between_members_as_percent_of_their_mean_size": 62.8}, "ωB97M-V on a cluster against r²SCAN+rVV10": {"on_each_member's_sign": {"agree": 5, "disagree": 0}, "on_each_pair's_order": {"agree": 9, "disagree": 0, "too_close_to_tell": 1}, "mean_difference": -0.024, "mean_absolute_difference_as_percent_of_the_mean_size": 2.0, "mean_absolute_difference_in_changes_between_members_as_percent_of_their_mean_size": 3.3}, "CCSD(T) on a cluster against r²SCAN+rVV10": {"on_each_member's_sign": {"agree": 4, "disagree": 0}, "on_each_pair's_order": {"agree": 5, "disagree": 0, "too_close_to_tell": 1}, "mean_difference": 0.0175, "mean_absolute_difference_as_percent_of_the_mean_size": 5.1, "mean_absolute_difference_in_changes_between_members_as_percent_of_their_mean_size": 8.3}}}]}